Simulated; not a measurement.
{"formula": "FeTiO3", "space_group": "P1", "property": "the thermal expansion, the Grüneisen parameter, and the volume and bulk modulus when warm", "method": {"name": "quasi-harmonic phonons, starting from the crystal as relaxed in r²SCAN+U (U = 2.5 eV on Fe and 1.4 eV on Ti)", "program": "The DFT code; the learned potential PET-OMat", "settings": {"functional": "PBEsol", "axes": false}, "run_in": "PBEsol", "by_quantity": ["bulk modulus: PBEsol, Reuss's bound at 300 K, on the crystal relaxed again in that", "Grüneisen parameter: PBEsol, quasi-harmonic to first order, at 300 K, on the crystal relaxed again in that", "heat capacity: PBEsol, quasi-harmonic to first order, at constant pressure, with the electrons' part, if any, at 300 K, on the crystal relaxed again in that", "linear thermal expansion: PBEsol, quasi-harmonic to first order, at 300 K, on the crystal relaxed again in that; a mean over directions", "mean linear thermal expansion: PBEsol, quasi-harmonic to first order, on the crystal relaxed again in that; a mean over directions"], "in_general": "Phonons at a few wavevectors are calculated with the crystal pulled and pushed, after relaxing it in the chosen functional. Grüneisen's relation gives the expansion, at the volume of 0 K. Further anharmonicity and magnetic disorder are left out. For 50 simple crystals at 300 K, PBEsol and r²SCAN were typically 5–10% off measurement, and one time in ten a quarter off (Adachi, 2009; Corruccini and Gniewek, 1961; others). The DFT code gives the forces and stresses. Our own scripts take the compliance and the phonons by finite differences, and sum over the modes. Learned potentials, on structures that they relaxed, usually guide the choice of wavevectors and swelling.", "caveats": ["Learned potentials only chose its wavevectors and screened its stability.", "This first-order formula was chosen here over the full quasi-harmonic one because it matched measured expansions better, and this crystal may have been among those compared."]}, "values": {"mean_linear_thermal_expansion_at_300_K_by_PBEsol_in_10⁻⁶/K": 8.6, "mean_linear_thermal_expansion_from_300_to_1000_K_by_PBEsol_in_10⁻⁶/K": 9.9, "mean_Grüneisen_parameter_at_300_K_by_PBEsol": 1.48, "thermal_pressure_coefficient_at_300_K_by_PBEsol_in_MPa/K": 4.84, "Reuss_bulk_modulus_at_300_K_by_PBEsol_in_GPa": "184.0 (and 193.7 at 0 K without vibrations)", "heat_capacity_at_constant_pressure_at_300_K_by_PBEsol_in_J/(K·mol_of_atoms)": 20.3, "volume_at_300_K_with_vibrations_by_PBEsol_in_Å³_per_atom": "10.24 (and 10.12 without them)", "mean_linear_thermal_expansion_at_300_K_in_the_full_quasi-harmonic_approximation_by_PBEsol_in_10⁻⁶/K": 9.0, "share_of_the_positive_part_of_the_expansion_at_300_K_that_modes_with_a_negative_Grüneisen_parameter_cancel_by_PBEsol_in_%": 0}, "structure": {"cell": {"a": 5.078, "b": 5.108, "c": 5.515, "alpha": 116.76, "beta": 90.01, "gamma": 119.75}, "sites": [["Fe", "1a", 0, 0, 0], ["Fe", "1a", 0.2949, 0.5789, 0.8706], ["Ti", "1a", 0.501, 0.9979, 0.497], ["Ti", "1a", 0.7912, 0.5811, 0.374], ["O", "1a", 0.0818, 0.7764, 0.1919], ["O", "1a", 0.2027, 0.8017, 0.6663], ["O", "1a", 0.426, 0.5145, 0.2059], ["O", "1a", 0.585, 0.4562, 0.6677], ["O", "1a", 0.6946, 0.1242, 0.2058], ["O", "1a", 0.8633, 0.0686, 0.6753]], "relaxed_in": "r²SCAN+U (U = 2.5 eV on Fe and 1.4 eV on Ti)", "starting_structure": "a measured one from the Crystallography Open Database"}, "notes_on_the_results": {"notes": ["Thermal expansion, quasi-harmonic to first order, in the DFT code with PBEsol, after relaxing the crystal again in that method, to 10.12 Å³ per atom and space group P-1. Its largest moment there is 3.24 μB, where r²SCAN+U gave 3.42. The phonons are frozen waves at 2 special wavevectors, in supercells of up to 40 atoms, with the crystal pulled and pushed by up to 0.8%. As a check, a set that samples the zone more coarsely (one special wavevector, in a supercell of 20 atoms) gives a mean coefficient of 8.8 × 10⁻⁶/K and a mean Grüneisen parameter of 1.52. Both sets were chosen by the learned potential PET-OMat, which gives 11.3 × 10⁻⁶/K for the mean coefficient, on a structure that the potential relaxed and DFT didn't.", "Structure in PBEsol: {\"group\": \"P-1\", \"cell\": {\"a\": 4.997, \"b\": 5.013, \"c\": 5.41, \"alpha\": 89.79, \"beta\": 63.57, \"gamma\": 60.25}, \"sites\": [[\"Fe\", \"2i\", 0.2072, 0.1347, 0.4505], [\"Ti\", \"2i\", 0.205, 0.6478, 0.9433], [\"O\", \"2i\", 0.0084, 0.5559, 0.7548], [\"O\", \"2i\", 0.2889, 0.9422, 0.764], [\"O\", \"2i\", 0.3313, 0.7298, 0.2358]]} Neighbours: Fe has 6 O at 1.99 to 2.17 Å [FeO₆ octahedron, angles 77 to 100°]. Ti has 6 O at 1.88 to 2.09 Å [TiO₆ octahedron, uneven bonds, angles 80 to 102°]. O1 has 2 Ti at 1.89 and 2.09 Å and 2 Fe at 2.05 and 2.16 Å. O2 has 2 Ti at 1.88 and 2.08 Å and 2 Fe at 2.05 and 2.07 Å. O3 has 2 Ti at 1.89 and 2.06 Å and 2 Fe at 1.99 and 2.17 Å. The shortest Fe–Ti distance is 2.82 Å, Fe–Fe 2.85 Å and Ti–Ti 2.92 Å.", "At 300 K the mean linear coefficient is 8.6 × 10⁻⁶/K. The mean coefficient is 3.4 at 100 K, 6.9 at 200 K, 9.4 at 400 K, 9.8 at 500 K, 10.2 at 700 K, 10.3 at 1000 K and 10.4 at 1300 K, and averages 9.9 from 300 to 1000 K. The modes and the stiffness are kept as at 0 K, so a real crystal's coefficient usually rises further when hot.", "At 300 K the coefficient is the mean Grüneisen parameter, 1.48, times the heat capacity, 3.27 J/(K cm³), over three times the bulk modulus, 187.6 GPa by Reuss's bound, all at the volume that zero-point motion gives at 0 K. The first two multiply to the thermal pressure coefficient, by which the pressure rises at fixed volume: 4.84 MPa/K. The full quasi-harmonic approximation, which lets the crystal soften as it swells and here, as a simplification, takes each frequency as a straight line in the strain, gives 9.0 × 10⁻⁶/K, which is no surer.", "The lowest third of the modes, at 168 cm⁻¹ on average and with 51% of their kinetic energy on Fe, have a Grüneisen parameter of 1.57, and add 3.6 × 10⁻⁶/K to the mean coefficient. For the middle third (326 cm⁻¹, 72% on O) those are 1.54 and 3.0, and for the highest (517 cm⁻¹, 88% on O) 1.38 and 2.0. In the coarser set of wavevectors the parameters differ from these by up to 0.10, and the frequencies by up to 2%. The electrons add −0.1 × 10⁻⁶/K to the mean coefficient. No mode at these wavevectors has a negative Grüneisen parameter.", "Zero-point motion changes the static crystal's volume by +0.74%, and warming to 300 K by a further +0.43%, which makes 10.24 Å³ per atom. That takes the bulk modulus from the static crystal's 193.7 GPa to 184.0. The heat capacity at 300 K is 20.0 J/(K·mol of atoms) at constant volume, and 20.3 at constant pressure. Of each, 0.3 is the electrons'.", "The calculated modes' frequencies follow, in cm⁻¹ at the volume of 0 K, with each one's Grüneisen parameter under an even pressure in brackets. At q = (0, 1/4, −1/2), which stands for 50.0% of the zone: 91 (3.72), 117 (1.34), 136 (2.02), 145 (1.54), 159 (1.15), 168 (0.98), 185 (1.28), 198 (1.80), 225 (1.37), 248 (1.97), 260 (1.43), 278 (1.07), 292 (1.48), 307 (1.82), 313 (1.35), 340 (1.52), 345 (1.81), 359 (1.26), 372 (2.14), 389 (1.03), 411 (1.63), 436 (1.69), 461 (1.39), 490 (1.50), 523 (1.29), 529 (1.48), 544 (1.42), 563 (1.41), 595 (1.07), 621 (0.71). At q = (1/2, 1/4, 1/2), which stands for 50.0% of the zone: 106 (1.82), 113 (1.78), 139 (1.75), 150 (1.41), 151 (1.68), 159 (0.73), 187 (1.05), 214 (1.14), 225 (1.26), 239 (1.48), 270 (2.11), 278 (1.03), 289 (1.87), 304 (1.97), 310 (1.28), 340 (1.21), 347 (1.17), 353 (1.93), 379 (1.69), 396 (1.68), 420 (1.47), 426 (1.39), 451 (1.89), 454 (1.91), 512 (1.35), 534 (1.28), 558 (1.13), 585 (1.33), 610 (1.00), 617 (0.70). Here q is in the reciprocal axes of the conventional cell.", "In DFT the crystal is stable at the wavevectors that were calculated, near the volume that zero-point motion gives it, and hasn't been tested elsewhere. The electrons are smeared by 0.25 eV, which can hide an instability that comes from states near the Fermi level. The crystal is stable throughout the zone in the learned potential PET-OMat, on a structure that the potential relaxed and DFT didn't. Left out are defects, melting and other changes of phase, and any anharmonicity beyond the modes' shift with strain. The spins keep their order at 0 K, so what its loss does to the volume, which makes Invar and other magnets shrink, is left out too."]}, "run_times": {"this_calculation": ["PBEsol single point (20 atoms, 48 k-points, spin-polarised): 50 s on 4 vCPUs (AMD EPYC).", "PBEsol single point, 139 runs (spin-polarised): from 34 s (20 atoms, 144 k-points) to 5.2 min (40 atoms, 84 k-points) on 16 vCPUs, summing to 4.5 h.", "PBEsol relaxation (20 atoms, 192 k-points, spin-polarised, 14 steps): 6.7 min on 16 vCPUs (AMD EPYC).", "The learned potential PET-OMat, relaxation, and quasi-harmonic phonons in supercells (10-atom unit cell): 39 s on 4 vCPUs (Intel Xeon).", "Together these used 73 vCPU-hours."]}}